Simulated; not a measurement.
{"formula": "BaSr3S4", "space_group": "Cmmm", "property": "band gap under pressure", "method": {"name": "r²SCAN+rVV10, from cells of slightly less and more volume with the shape and atoms relaxed, at 0 K", "program": "dft", "known_error": "In our tests of r²SCAN on nine mostly stiff crystals without moments, the gap's dE/d ln V was on average 1.0 eV from the measured one and its dE/dP 7 meV per GPa, though a soft crystal's error per GPa can be many times that."}, "notes": ["The remaining notes are on the crystal's structure and ground state.", "The gap in r²SCAN+rVV10 is typically 20 to 30% too narrow, by our tests."], "structure": {"cell": {"a": 8.655, "b": 12.23, "c": 4.321}, "sites": [["Ba", "2a", 0, 0, 0], ["Sr", "2b", 0.5, 0, 0], ["Sr", "4f", 0.25, 0.25, 0.5], ["S", "4h", 0.2598, 0, 0.5], ["S", "4i", 0, 0.2547, 0]], "relaxed_in": "r²SCAN+rVV10", "starting_structure": "a calculated one from the Alexandria database"}, "values": {"gap_slope_with_pressure_meV_per_GPa": -38.2, "gap_slope_with_log_volume_eV": 1.99, "least_direct_gap_slope_with_log_volume_eV": 1.98, "hydrostatic_bulk_modulus_GPa": 52.1}, "ground_state": {"method": "r²SCAN+rVV10", "program": "dft", "energy_above_hull_meV_per_atom": 16, "band_gap_eV": 2.69, "magnetic_order": "none"}, "notes_on_the_results": {"notes": ["With 2% less and more volume (steps of 0.02 in ln V), and the shape and atoms relaxed, the pressure changes by +1.09 and −1.00 GPa, which is a bulk modulus of 52.1 GPa. Each 1% of volume changes a by 0.33%, b by 0.34% and c by 0.33%.", "The r²SCAN+rVV10 gap changes by −41 meV when squeezed and by +38 meV when stretched, so dE/d ln V is 1.99 eV and dE/dP is −38.2 meV per GPa.", "The gap stays direct, so the least direct gap has nearly the same slope."]}, "run_times": {"this_property": ["r²SCAN+rVV10 relaxation in a fixed cell, 6 runs (8 atoms, 180 k-points): from 7 s (1 step) to 11 s (3 steps) on 16 vCPUs (AMD EPYC), summing to 52 s.", "r²SCAN+rVV10 single point with band energies, 3 runs (8 atoms, 54 k-points, bands at 58 k-points): 11 to 16 s each on 4 vCPUs (AMD EPYC), summing to 41 s.", "Together these used 17 vCPU-minutes."]}}